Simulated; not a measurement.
{"material": "amorphous Si₂₅Se₆₀Te₁₅", "nominal_atomic_percent": {"Se": 60.0, "Si": 25.0, "Te": 15.0}, "how_its_cells_were_made": "A learned potential (a NEP) cooled 6 melts of about 100 atoms (starting temperature 1200 K) at 0.7 K/ps, under 0.3 GPa, and another, PET-MAD, annealed them. VASP, in r²SCAN+rVV10 without spin, then relaxed each glass's atoms and volume at 0 K. The melts were cooled under a load, which was chosen to bring six trial glasses near their measured densities. So fast a quench leaves more disorder than a real glass has, and the composition may really crystallise or unmix.", "cell": "Number 2 of 6. One cell's values scatter about the glass's.", "atoms_in_the_cell": {"Se": 60, "Si": 25, "Te": 15}, "structure": {"method": "A learned potential's quench, last relaxed in r²SCAN+rVV10 by our DFT code.", "cubic_cell_side_angstrom": 14.777, "positions_angstrom": {"Se": [[10.02, 5.27, 14.34], [10.36, 8.8, 13.36], [14.01, 8.2, 9.85], [7.58, 11.34, 8.61], [3.22, 12.95, 1.58], [6.57, 14.39, 2.69], [6.13, 0.56, 12.0], [9.21, 1.97, 8.54], [5.46, 10.65, 2.94], [6.73, 4.92, 8.8], [2.15, 8.31, 4.29], [7.54, 10.37, 11.87], [1.44, 5.06, 3.02], [8.29, 11.66, 4.99], [7.44, 6.69, 11.9], [5.02, 10.07, 6.36], [0.56, 11.53, 14.47], [10.75, 6.3, 10.6], [5.7, 1.84, 10.09], [12.52, 10.11, 0.94], [4.45, 7.01, 1.67], [0.63, 14.7, 11.95], [2.36, 10.01, 9.2], [5.81, 13.81, 6.33], [10.95, 7.11, 4.08], [9.66, 0.19, 1.03], [8.41, 14.5, 8.95], [6.62, 12.67, 14.56], [12.26, 1.83, 13.7], [4.08, 2.4, 6.69], [7.34, 3.56, 5.31], [2.18, 6.45, 8.01], [12.39, 4.11, 4.11], [7.69, 7.31, 6.11], [14.09, 10.58, 7.58], [13.19, 13.87, 1.49], [11.94, 13.18, 6.16], [13.99, 4.71, 9.53], [12.82, 1.94, 7.1], [13.76, 6.84, 6.32], [12.93, 9.92, 4.42], [4.55, 2.88, 3.1], [14.45, 11.52, 10.96], [4.43, 5.94, 5.37], [11.73, 12.94, 13.24], [3.88, 10.33, 13.15], [6.74, 8.87, 0.11], [10.2, 5.05, 7.06], [9.0, 0.59, 4.99], [5.47, 11.86, 9.57], [0.48, 13.95, 8.13], [3.32, 12.49, 12.28], [12.2, 14.4, 9.78], [13.27, 6.43, 13.05], [10.77, 8.89, 7.42], [1.84, 2.49, 5.69], [8.89, 3.27, 11.66], [1.86, 9.51, 2.27], [5.17, 7.95, 9.45], [0.4, 13.04, 4.59]], "Si": [[8.12, 8.54, 13.07], [3.2, 6.42, 3.51], [13.01, 6.35, 10.78], [13.66, 11.7, 5.63], [2.89, 7.82, 9.7], [5.05, 3.75, 5.16], [14.32, 13.67, 10.21], [6.64, 11.71, 6.56], [12.88, 8.97, 6.5], [5.47, 12.61, 1.77], [1.04, 12.5, 12.48], [9.96, 7.17, 6.15], [14.71, 6.58, 8.41], [8.16, 4.88, 13.11], [3.22, 11.19, 3.04], [11.0, 6.68, 12.83], [13.08, 14.53, 7.65], [4.55, 9.99, 8.65], [13.13, 12.08, 0.05], [11.67, 14.69, 14.75], [2.31, 3.0, 3.47], [7.93, 5.15, 6.86], [7.62, 3.04, 9.79], [6.1, 10.66, 13.61], [7.41, 13.76, 4.71]], "Te": [[3.22, 1.46, 14.6], [6.63, 5.71, 1.91], [10.41, 3.33, 2.69], [9.32, 8.25, 2.43], [13.64, 1.94, 4.65], [6.57, 3.76, 14.72], [10.26, 10.75, 2.05], [2.58, 3.01, 12.48], [2.05, 7.16, 12.0], [12.73, 2.97, 1.17], [4.02, 5.38, 12.71], [8.44, 14.19, 11.41], [1.23, 1.48, 1.76], [10.66, 14.3, 3.38], [2.53, 11.81, 5.4]]}}, "density": {"method": "The volume that VASP's r²SCAN+rVV10 gave after the learned potential's quench.", "known_error": "It was about 4% under the measured density in 32 chalcogenide glasses and films.", "g_per_cm3": 3.78}, "thermal_conductivity": {"method": "Calculated by the harmonic theory of Allen and Feldman, in r²SCAN+rVV10 without spin, by our plane-wave PAW DFT code. That relaxed the cell's atoms again at its volume, to 0.003 eV/Å, and found its force constants by perturbation theory, at 300 eV and Γ. They were interpolated to 4×4×4 wavevectors, with the long-ranged forces of the Born charges. A mode's diffusivity sums its couplings to the others by the heat flux, and we gave that sum's delta function a Gaussian's standard deviation of 0.43 meV, which is four spacings of the lower half of the modes. The modes have Bose–Einstein statistics, and the structure is frozen at every temperature. Anharmonicity, the long free paths of sound waves, any electrons' heat and a film's interfaces are left out.", "known_error": "It usually reads low, and it failed its check on changes. For about 35 chalcogenide glasses and films at room temperature, it gave a median of about 0.75 of the measured value, and 0.6 to 1.15 for eight in ten. Most bulk selenides read about 0.7, as did Ge₂Sb₂Te₅, the best-measured film, while one laboratory's films and two Te-rich glasses mostly read high. It followed the changes among bulk Ge–Ga–Se glasses, but among like tellurides it did worse than assuming none. Other temperatures are unchecked, and many such glasses soften or crystallise below 600 K.", "at_300_k_w_per_m_k": 0.128, "along_x_y_and_z_at_300_k_w_per_m_k": [0.147, 0.104, 0.135], "by_temperature_w_per_m_k": {"100 K": 0.109, "150 K": 0.118, "200 K": 0.123, "250 K": 0.126, "300 K": 0.128, "400 K": 0.131, "500 K": 0.132, "600 K": 0.133}}, "dielectric_response": {"method": "Perturbation theory in r²SCAN+rVV10 by our DFT code, on one shifted k-point, with the ions' part from the harmonic modes at Γ. One soft mode can dominate that part in a cell.", "known_error": "These weren't checked against measurements, and defect levels in a quenched cell's gap can inflate them. In 99 chalcogenide cells the electronic constant was a median 6% above that of a method in VASP, and the static one 9%.", "electronic_dielectric_constant": 5.71, "static_dielectric_constant": 7.29, "mean_born_charges_e": {"Se": -1.01, "Si": 2.27, "Te": 0.27}}, "run_times": ["r²SCAN+rVV10 relaxation, perturbation theory with a field and Allen–Feldman sums in our DFT code (100 atoms): 1,047 s on 16 vCPUs (AMD EPYC)."]}